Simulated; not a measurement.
{"subject": "A step of wet etching: the Y–O bond of YF₂(H₂O)–OY(OH)₂(H₂O), attacked in water by HF, with 3 further water molecules", "context": "The cluster is a free molecule that stands for one site of Y₂O₃, with no lattice to hold it. A metal starts with at most four neighbours here, fewer than it has in many solids, and so may react far more easily than its film. Its levels include its uptake of water, which is taken to be fast, so they aren't like for like with a nonmetal's. It can take up only the case's own few waters, which it shares with any second metal, so it may still have too few. The etchant is met in dilute HF. Clusters and etchants are crossed systematically, so this needn't be a workable etch, and one step's rate isn't a film's etch rate.", "cluster_smiles": "[OH][Y]([OH])(<-[OH2])[O:2][Y:1](<-[OH2])([F])[F]", "etchant_smiles": "[FH:3]", "numbered_atoms": "1 is the centre, 2 leaves it, and 3 or an atom like it attacks. Protons on N, O, S and halogens are free to move, so the names are of the starting forms.", "total_charge": 0, "method": {"search": "A learned potential (OrbMol-v2), with a correction for the solvent that we fitted to DFT, searched at random for the complexes, intermediates and saddles, with protons passing directly or by way of the other molecules. It kept only paths on which the named etchant breaks the named bond, though a water may bind the centre too, and which leave the cluster's other bonds whole. So an attack by another of the molecules, on another bond or on a capping group may be faster. It also left out structures with a further bridge to a metal, which can be much lower. Most of that search ran on a quicker network that we taught to copy the potential, which then refined the lowest. A second search tried more of the waters on each metal, and other ways of sharing them and their protons, at the minima and saddles of the likelier paths, and a third did so again at those that then seemed to decide the barrier. DFT converged those that seemed clearly lower, and ωB97M-V chose among them. B3LYP-D4 binds each of a metal's ligands about 10 kJ/mol more weakly than ωB97M-V. That, and its liking for H₃O⁺, were then allowed for in choosing those forms, the paths and the side wells. All structures are closed shells, so no path by way of radicals, or of the solid's own electrons and holes, was searched.", "structures_and_vibrations": "B3LYP-D4 in PySCF, in a C-PCM continuum of water with SMD's radii (but at least 2 Å for metals), then converged the lowest candidates, followed each saddle downhill to both its ends by relaxations in short steps, and gave the vibrations, by differences of its forces. Its basis is def2-SVP on H to F, and def2-TZVP on heavier atoms without the main groups' f functions, with diffuse functions on N, chalcogens and halogens. Every structure, vibration and energy here is from DFT or beyond. ", "energies": "Final energies are single points by PySCF, in the def2-TZVPD basis with density fitting, in SMD's continuum of water at 25 °C, with SMD18's radii for Br and I and at least 2 Å for each metal. Elements past Kr have def2's scalar-relativistic core potentials, and there is no other relativity, no spin–orbit coupling and no counterpoise correction. The second continuum is C-PCM, with 1.2 times the van der Waals radii (1.32 Å for H, and at least 2.4 Å for metals) and no surface tensions. The values in a vacuum are on the same structures. There most ions with two or more negative charges don't bind their last electrons, which only the basis holds in. CCSD(T) is a composite estimate of its basis limit in a vacuum, with ωB97M-V's solvation energy added: Hartree–Fock in quadruple zeta, MP2's correlation extrapolated from triple and quadruple zeta (both by PySCF), and Psi4's DLPNO-CCSD(T) less its local MP2 in triple zeta, with its normal cut-offs, but for a tight one on pairs and looser ones on triples. The bases are jun-cc-pV(n+d)Z for H, B to F and Al to Cl, cc-pwCVnZ for the d block, and aug-cc-pwCVnZ less its highest diffuse shell for the heavier p block, with core potentials from Cu on. The d block's outer cores and the heavier p block's d shells are correlated, and other cores are frozen. On 14 small reactions of ours, the local approximation was 0.014 eV (0.6% of their mean size) from canonical CCSD(T) on average, and at most 0.04 eV (3%), and bound every complex a little too weakly.", "charges_and_bond_orders": "Charges, Wiberg's bond orders (both in intrinsic atomic orbitals) and frontier levels are ωB97M-V's in SMD. Atoms are numbered by their lines in that point's own structure, and angles are in degrees.", "free_energies": "A free energy adds to each method's energy the zero-point and thermal terms of a rigid rotor and harmonic oscillator, with Grimme's free-rotor entropy for soft modes, at 1 mol/L. Each state is the lowest arrangement that was found for it, with no symmetry number or entropy of conformers, so values are for one bond. Changes of conformer and of hydrogen bonds, the moves of protons away from an intermediate's centre or within the reactants' and products' complexes, and a metal's uptake of water are all taken to be fast.", "barriers_and_rates": "The barrier is the largest rise in free energy along the path, from the separate reactants, their complex, or any intermediate that is reached before that rise's top. B3LYP-D4, with estimated thermal terms, judges which minima off the path are so reached. But where such a minimum seemed deep enough to raise the barrier, and its way in lay within about 30 kJ/mol of that top, ωB97M-V at 25 °C settles it for all methods. Every method's barrier is along the path that is lowest by ωB97M-V, which needn't be its own lowest. Rates are Eyring's, with no tunnelling or recrossing. The continuum is that of pure water at 25 °C at every temperature, which is a rough stand-in for a hot or concentrated bath, and its own entropy is counted in the energy. Bringing molecules together costs a gas's entropy here, so a barrier from the separate reactants probably grows too fast with temperature, by roughly 15 kJ/mol in 100 K, and these rates give no reliable activation energy."}, "known_errors": "These calculations missed their check against measurements, in every method. On 31 measured rates of molecules in water, ωB97M-V's barriers are 13 kJ/mol (17%) off on average, which is over a hundredfold in rate. It orders 49 of 53 clearly different pairs of molecules' rates rightly, but its differences are about as far off as the measured ones are large. Against 19 etch rates of Si, Ge and their compounds, each taken as one site's barrier, it's 27 kJ/mol (30%) off, and orders only 16 of 21 clear pairs rightly, so it doesn't predict selectivities. Its 22 activation energies are 30 kJ/mol (51%) too low on average. No molecule tested an oxidation, fluoride's attack on Si, or any bond of Si or Ge but Si–O, and nothing tested HfO₂, ZrO₂, a low-k film or any III–V compound but AlN. For metals, ωB97M-V's barriers are 15 kJ/mol (29%) too low on average for eight exchanges on dissolved Al and Ga. Against nine etch rates of metals' oxides they are 44 (54%) too low, and order only 8 of 14 clear pairs rightly. In our own tests, three new searches in place of the one, with an earlier and less thorough way of following them up, moved 102 barriers by 4 kJ/mol (6%) on average, 13 of them by over 10, and by at most 26. Converging and vibrating the structures again in a triple-zeta basis on every atom moved 21 smaller cases' barriers by 1.2 kJ/mol (1.4%) on average, and by at most 4. The forces leave out the grid's response. Adding it, on a finer grid, moved 34 structures' free energies by 0.3 kJ/mol on average (0.4% of a typical barrier), and by at most 3.", "separate_reactants": {"about": "The zero of every level is the cluster alone at 1 mol/L, and the etchant together with its waters at 1 mol/L, each in the continuum. The cluster's form has OH(Y) and OH(Y)(Y) in place of the named form's O(Y)(Y) and OH₂(Y), since none was found that is clearly lower by ωB97M-V. Its metal has taken up no more water there, so the other levels include any that it then binds.", "cluster": {"centre": "Y6", "centre's_charge": 1.68, "centre's_neighbours": [{"atoms": "Y6–O5", "group": "OH(Y), which leaves", "length_ang": 2.232, "bond_order": 0.49, "charge": -0.84, "hydrogen_bonds_accepted": 0}, {"atoms": "Y6–O7", "group": "OH", "length_ang": 2.183, "bond_order": 0.58, "charge": -0.89, "hydrogen_bonds_accepted": 1, "angle_from_the_leaving_atom": 100}, {"atoms": "Y6–F8", "group": "F", "length_ang": 2.096, "bond_order": 0.62, "charge": -0.65, "hydrogen_bonds_accepted": 0, "angle_from_the_leaving_atom": 113}, {"atoms": "Y6–F9", "group": "F", "length_ang": 2.098, "bond_order": 0.61, "charge": -0.65, "hydrogen_bonds_accepted": 0, "angle_from_the_leaving_atom": 111}], "highest_filled_eV": -10.547, "lowest_empty_eV": 0.451}, "etchant_with_its_waters": {"molecules": "HF + 3 H₂O", "highest_filled_eV": -11.694}}, "mechanism": "binding first: the metal takes a new group, beside its waters or in place of one, and the bond breaks afterwards", "lowest_path_found": [{"point": "the reactants' complex", "molecules": "Y₂H₁₃O₈F₂⁺ + F⁻", "free_energy_at_25_C_kJ_per_mol": {"ωB97M-V": -110.6, "PBE0-D3(BJ)": -91.3, "r²SCAN-D4": -108.4, "LC-ωPBE-D3(BJ)": -102.4, "ωB97M-V in C-PCM": -145.6}, "energy_without_thermal_terms_by_ωB97M-V_kJ_per_mol": -183.8, "centre": "Y6", "centre's_charge": 1.61, "centre's_neighbours": [{"atoms": "Y6–O5", "group": "OH(Y), which leaves", "length_ang": 2.229, "bond_order": 0.49, "charge": -0.84, "hydrogen_bonds_accepted": 0}, {"atoms": "Y6–O7", "group": "OH₂", "length_ang": 2.346, "bond_order": 0.35, "charge": -0.75, "hydrogen_bonds_accepted": 0, "angle_from_the_leaving_atom": 81}, {"atoms": "Y6–F8", "group": "F", "length_ang": 2.096, "bond_order": 0.65, "charge": -0.63, "hydrogen_bonds_accepted": 0, "angle_from_the_leaving_atom": 125}, {"atoms": "Y6–F9", "group": "F", "length_ang": 2.134, "bond_order": 0.52, "charge": -0.64, "hydrogen_bonds_accepted": 1, "angle_from_the_leaving_atom": 114}, {"atoms": "Y6–O11", "group": "OH₂", "length_ang": 2.361, "bond_order": 0.34, "charge": -0.74, "hydrogen_bonds_accepted": 0, "angle_from_the_leaving_atom": 84}], "imaginary_modes_counted_as_real_per_cm": ["67i"]}, {"point": "saddle 1", "what": "Between the two ends of its descents, Y6–F10 forms.", "unstable_mode_per_cm": "111i", "that_mode_mostly_changes": ["Y6–F10"], "free_energy_at_25_C_kJ_per_mol": {"ωB97M-V": -92.2, "PBE0-D3(BJ)": -67.0, "r²SCAN-D4": -88.1, "LC-ωPBE-D3(BJ)": -81.8, "ωB97M-V in C-PCM": -134.4}, "energy_without_thermal_terms_by_ωB97M-V_kJ_per_mol": -168.2, "centre": "Y6", "centre's_charge": 1.54, "centre's_neighbours": [{"atoms": "Y6–O5", "group": "OH(Y), which leaves", "length_ang": 2.254, "bond_order": 0.45, "charge": -0.84, "hydrogen_bonds_accepted": 0}, {"atoms": "Y6–O7", "group": "OH₂", "length_ang": 2.347, "bond_order": 0.36, "charge": -0.73, "hydrogen_bonds_accepted": 0, "angle_from_the_leaving_atom": 81}, {"atoms": "Y6–F8", "group": "F", "length_ang": 2.09, "bond_order": 0.65, "charge": -0.63, "hydrogen_bonds_accepted": 0, "angle_from_the_leaving_atom": 109}, {"atoms": "Y6–F9", "group": "F", "length_ang": 2.113, "bond_order": 0.59, "charge": -0.66, "hydrogen_bonds_accepted": 0, "angle_from_the_leaving_atom": 143}, {"atoms": "Y6–F10", "group": "F", "length_ang": 2.966, "bond_order": 0.1, "charge": -0.67, "hydrogen_bonds_accepted": 3, "angle_from_the_leaving_atom": 76}, {"atoms": "Y6–O11", "group": "OH₂", "length_ang": 2.397, "bond_order": 0.31, "charge": -0.73, "hydrogen_bonds_accepted": 0, "angle_from_the_leaving_atom": 88}]}, {"point": "intermediate 1", "what": "an intermediate with the bond whole, and a new group other than water on the metal", "molecules": "Y₂H₁₃O₈F₃", "free_energy_at_25_C_kJ_per_mol": {"ωB97M-V": -133.2, "PBE0-D3(BJ)": -102.3, "r²SCAN-D4": -126.1, "LC-ωPBE-D3(BJ)": -118.8, "ωB97M-V in C-PCM": -181.9}, "energy_without_thermal_terms_by_ωB97M-V_kJ_per_mol": -204.1, "centre": "Y6", "centre's_charge": 1.49, "centre's_neighbours": [{"atoms": "Y6–O5", "group": "OH(Y), which leaves", "length_ang": 2.275, "bond_order": 0.45, "charge": -0.84, "hydrogen_bonds_accepted": 0}, {"atoms": "Y6–O4", "group": "OH₂", "length_ang": 2.427, "bond_order": 0.3, "charge": -0.69, "hydrogen_bonds_accepted": 0, "angle_from_the_leaving_atom": 157}, {"atoms": "Y6–O7", "group": "OH₂", "length_ang": 2.394, "bond_order": 0.31, "charge": -0.75, "hydrogen_bonds_accepted": 0, "angle_from_the_leaving_atom": 75}, {"atoms": "Y6–F8", "group": "F", "length_ang": 2.128, "bond_order": 0.58, "charge": -0.66, "hydrogen_bonds_accepted": 0, "angle_from_the_leaving_atom": 97}, {"atoms": "Y6–F9", "group": "F", "length_ang": 2.2, "bond_order": 0.43, "charge": -0.65, "hydrogen_bonds_accepted": 1, "angle_from_the_leaving_atom": 110}, {"atoms": "Y6–F10", "group": "F", "length_ang": 2.176, "bond_order": 0.48, "charge": -0.64, "hydrogen_bonds_accepted": 1, "angle_from_the_leaving_atom": 83}], "imaginary_modes_counted_as_real_per_cm": ["88i"]}, {"point": "saddle 2", "what": "Between the two ends of its descents, Y6–O5 breaks.", "unstable_mode_per_cm": "70i", "that_mode_mostly_changes": ["O5–Y6"], "free_energy_at_25_C_kJ_per_mol": {"ωB97M-V": -97.1, "PBE0-D3(BJ)": -77.8, "r²SCAN-D4": -95.0, "LC-ωPBE-D3(BJ)": -90.2, "ωB97M-V in C-PCM": -151.3}, "energy_without_thermal_terms_by_ωB97M-V_kJ_per_mol": -155.1, "centre": "Y6", "centre's_charge": 1.58, "centre's_neighbours": [{"atoms": "Y6–O5", "group": "OH(Y), which leaves", "length_ang": 3.261, "bond_order": 0.07, "charge": -0.85, "hydrogen_bonds_accepted": 1}, {"atoms": "Y6–O7", "group": "OH₂", "length_ang": 2.363, "bond_order": 0.32, "charge": -0.77, "hydrogen_bonds_accepted": 0, "angle_from_the_leaving_atom": 50}, {"atoms": "Y6–F8", "group": "F", "length_ang": 2.144, "bond_order": 0.51, "charge": -0.62, "hydrogen_bonds_accepted": 1, "angle_from_the_leaving_atom": 83}, {"atoms": "Y6–F9", "group": "F", "length_ang": 2.117, "bond_order": 0.59, "charge": -0.66, "hydrogen_bonds_accepted": 0, "angle_from_the_leaving_atom": 81}, {"atoms": "Y6–F10", "group": "F", "length_ang": 2.091, "bond_order": 0.64, "charge": -0.64, "hydrogen_bonds_accepted": 0, "angle_from_the_leaving_atom": 168}, {"atoms": "Y6–O12", "group": "OH₂", "length_ang": 2.372, "bond_order": 0.32, "charge": -0.76, "hydrogen_bonds_accepted": 0, "angle_from_the_leaving_atom": 82}]}, {"point": "the products' complex", "molecules": "YH₆O₃F₃ + YH₇O₅", "free_energy_at_25_C_kJ_per_mol": {"ωB97M-V": -101.2, "PBE0-D3(BJ)": -84.2, "r²SCAN-D4": -103.1, "LC-ωPBE-D3(BJ)": -93.1, "ωB97M-V in C-PCM": -125.4}, "energy_without_thermal_terms_by_ωB97M-V_kJ_per_mol": -173.4, "centre": "Y6", "centre's_charge": 1.53, "centre's_neighbours": [{"atoms": "Y6–O5", "group": "OH(Y), which leaves", "length_ang": 4.144, "bond_order": 0, "charge": -0.9, "hydrogen_bonds_accepted": 1}, {"atoms": "Y6–O7", "group": "OH₂", "length_ang": 2.363, "bond_order": 0.34, "charge": -0.75, "hydrogen_bonds_accepted": 0}, {"atoms": "Y6–F8", "group": "F", "length_ang": 2.119, "bond_order": 0.59, "charge": -0.65, "hydrogen_bonds_accepted": 0}, {"atoms": "Y6–F9", "group": "F", "length_ang": 2.173, "bond_order": 0.47, "charge": -0.63, "hydrogen_bonds_accepted": 1}, {"atoms": "Y6–F10", "group": "F", "length_ang": 2.174, "bond_order": 0.47, "charge": -0.63, "hydrogen_bonds_accepted": 1}, {"atoms": "Y6–O11", "group": "OH₂", "length_ang": 2.374, "bond_order": 0.33, "charge": -0.75, "hydrogen_bonds_accepted": 0}, {"atoms": "Y6–O13", "group": "OH₂", "length_ang": 2.436, "bond_order": 0.3, "charge": -0.69, "hydrogen_bonds_accepted": 0}]}], "barrier": {"at_25_C_kJ_per_mol": {"ωB97M-V": 36.1, "PBE0-D3(BJ)": 24.5, "r²SCAN-D4": 31.1, "LC-ωPBE-D3(BJ)": 28.5, "ωB97M-V in C-PCM": 56.5}, "range_over_the_methods_kJ_per_mol": 32.0, "that_range_as_percent_of_ωB97M-V's_barrier": 89, "by_ωB97M-V_it_runs": "from intermediate 1 to saddle 2", "its_parts_by_ωB97M-V_kJ_per_mol": {"energy_in_a_vacuum": 75.3, "the_continuum": -26.4, "zero_point_energy": -9.6, "thermal_enthalpy": 0.8, "minus_T_times_entropy": -4.0}, "the_same_rise_by_the_structures'_B3LYP-D4_kJ_per_mol": 24.9}, "rates": [{"celsius": 25, "barrier_by_ωB97M-V_kJ_per_mol": 36.1, "log10_of_the_rate_per_second_with_1_mol_per_L_of_etchant": {"ωB97M-V": 6.5, "PBE0-D3(BJ)": 8.5, "r²SCAN-D4": 7.4, "LC-ωPBE-D3(BJ)": 7.8, "ωB97M-V in C-PCM": 2.9}}, {"celsius": 80, "barrier_by_ωB97M-V_kJ_per_mol": 36.1, "log10_of_the_rate_per_second_with_1_mol_per_L_of_etchant": {"ωB97M-V": 7.5, "PBE0-D3(BJ)": 9.2, "r²SCAN-D4": 8.3, "LC-ωPBE-D3(BJ)": 8.7, "ωB97M-V in C-PCM": 4.3}}], "another_path": {"mechanism": "binding first: the metal takes a new group, beside its waters or in place of one, and the bond breaks afterwards", "points": ["the reactants' complex", "saddle 1", "intermediate 1", {"point": "saddle 3", "what": "Between the two ends of its descents, H22 moves from O11 to O5 and H25 moves from O1 to O11.", "unstable_mode_per_cm": "867i", "that_mode_mostly_changes": ["O11–H25", "O1–H25"], "free_energy_at_25_C_kJ_per_mol": {"ωB97M-V": -86.2, "PBE0-D3(BJ)": -77.0, "r²SCAN-D4": -93.9, "LC-ωPBE-D3(BJ)": -83.2, "ωB97M-V in C-PCM": -116.3}, "energy_without_thermal_terms_by_ωB97M-V_kJ_per_mol": -151.0, "note": "By ωB97M-V, with the thermal terms, it lies under a neighbouring minimum, and so is no barrier from that side.", "centre": "Y6", "centre's_charge": 1.51, "centre's_neighbours": [{"atoms": "Y6–O5", "group": "OH₂(Y), which leaves", "length_ang": 2.535, "bond_order": 0.21, "charge": -0.69, "hydrogen_bonds_accepted": 0}, {"atoms": "Y6–O7", "group": "OH₂", "length_ang": 2.396, "bond_order": 0.31, "charge": -0.74, "hydrogen_bonds_accepted": 0, "angle_from_the_leaving_atom": 79}, {"atoms": "Y6–F8", "group": "F", "length_ang": 2.121, "bond_order": 0.59, "charge": -0.66, "hydrogen_bonds_accepted": 0, "angle_from_the_leaving_atom": 84}, {"atoms": "Y6–F9", "group": "F", "length_ang": 2.159, "bond_order": 0.5, "charge": -0.61, "hydrogen_bonds_accepted": 1, "angle_from_the_leaving_atom": 81}, {"atoms": "Y6–F10", "group": "F", "length_ang": 2.108, "bond_order": 0.62, "charge": -0.64, "hydrogen_bonds_accepted": 0, "angle_from_the_leaving_atom": 175}, {"atoms": "Y6–O12", "group": "OH₂", "length_ang": 2.392, "bond_order": 0.31, "charge": -0.75, "hydrogen_bonds_accepted": 0, "angle_from_the_leaving_atom": 89}], "other_changing_bonds": [{"atoms": "O1–H25", "length_ang": 1.194, "bond_order": 0.43}, {"atoms": "O5–H22", "length_ang": 1.027, "bond_order": 0.64}, {"atoms": "O11–H22", "length_ang": 1.553, "bond_order": 0.18}, {"atoms": "O11–H25", "length_ang": 1.229, "bond_order": 0.41}]}, {"point": "intermediate 2", "what": "an intermediate with the bond whole, and a new group other than water on the metal", "molecules": "Y₂H₁₁O₇F₃ + H₂O", "free_energy_at_25_C_kJ_per_mol": {"ωB97M-V": -83.5, "PBE0-D3(BJ)": -65.9, "r²SCAN-D4": -83.1, "LC-ωPBE-D3(BJ)": -75.3, "ωB97M-V in C-PCM": -109.1}, "energy_without_thermal_terms_by_ωB97M-V_kJ_per_mol": -164.3, "centre": "Y6", "centre's_charge": 1.53, "centre's_neighbours": [{"atoms": "Y6–O5", "group": "OH₂(Y), which leaves", "length_ang": 2.515, "bond_order": 0.22, "charge": -0.68, "hydrogen_bonds_accepted": 0}, {"atoms": "Y6–O7", "group": "OH₂", "length_ang": 2.444, "bond_order": 0.27, "charge": -0.74, "hydrogen_bonds_accepted": 0, "angle_from_the_leaving_atom": 93}, {"atoms": "Y6–F8", "group": "F", "length_ang": 2.156, "bond_order": 0.5, "charge": -0.62, "hydrogen_bonds_accepted": 1, "angle_from_the_leaving_atom": 77}, {"atoms": "Y6–F9", "group": "F", "length_ang": 2.109, "bond_order": 0.62, "charge": -0.64, "hydrogen_bonds_accepted": 0, "angle_from_the_leaving_atom": 180}, {"atoms": "Y6–F10", "group": "F", "length_ang": 2.116, "bond_order": 0.6, "charge": -0.65, "hydrogen_bonds_accepted": 0, "angle_from_the_leaving_atom": 85}, {"atoms": "Y6–O12", "group": "OH₂", "length_ang": 2.39, "bond_order": 0.3, "charge": -0.74, "hydrogen_bonds_accepted": 0, "angle_from_the_leaving_atom": 73}]}, {"point": "saddle 4", "what": "Between the two ends of its descents, Y6–O5 breaks.", "unstable_mode_per_cm": "84i", "that_mode_mostly_changes": ["O5–Y6"], "free_energy_at_25_C_kJ_per_mol": {"ωB97M-V": -93.0, "PBE0-D3(BJ)": -71.9, "r²SCAN-D4": -89.9, "LC-ωPBE-D3(BJ)": -85.8, "ωB97M-V in C-PCM": -146.7}, "energy_without_thermal_terms_by_ωB97M-V_kJ_per_mol": -149.3, "note": "By ωB97M-V, with the thermal terms, it lies under a neighbouring minimum, and so is no barrier from that side.", "centre": "Y6", "centre's_charge": 1.56, "centre's_neighbours": [{"atoms": "Y6–O5", "group": "OH₂(Y), which leaves", "length_ang": 3.028, "bond_order": 0.08, "charge": -0.69, "hydrogen_bonds_accepted": 0}, {"atoms": "Y6–O7", "group": "OH₂", "length_ang": 2.378, "bond_order": 0.32, "charge": -0.76, "hydrogen_bonds_accepted": 0, "angle_from_the_leaving_atom": 84}, {"atoms": "Y6–F8", "group": "F", "length_ang": 2.157, "bond_order": 0.5, "charge": -0.64, "hydrogen_bonds_accepted": 1, "angle_from_the_leaving_atom": 57}, {"atoms": "Y6–F9", "group": "F", "length_ang": 2.12, "bond_order": 0.58, "charge": -0.66, "hydrogen_bonds_accepted": 0, "angle_from_the_leaving_atom": 84}, {"atoms": "Y6–F10", "group": "F", "length_ang": 2.093, "bond_order": 0.64, "charge": -0.63, "hydrogen_bonds_accepted": 0, "angle_from_the_leaving_atom": 169}, {"atoms": "Y6–O12", "group": "OH₂", "length_ang": 2.331, "bond_order": 0.35, "charge": -0.77, "hydrogen_bonds_accepted": 0, "angle_from_the_leaving_atom": 78}]}, "the products' complex"], "barrier_at_25_C_kJ_per_mol": {"ωB97M-V": 49.7, "PBE0-D3(BJ)": 36.4, "r²SCAN-D4": 43.0, "LC-ωPBE-D3(BJ)": 43.5, "ωB97M-V in C-PCM": 72.8}}, "net_reaction": {"about": "That bond's reaction with the neutral reagent, between separate molecules in the continuum with no explicit water, each at 1 mol/L but for water, which is pure. The form of [OH][Y]([OH])(<-[OH2])[O][Y](<-[OH2])([F])[F] that is used has OH(Y) and OH(Y)(Y) in place of the named form's O(Y)(Y) and OH₂(Y), since none was found that is clearly lower by ωB97M-V. Against eight measured equilibria, ωB97M-V's net reactions are 28 kJ/mol (109%) too favourable for the four in which HF replaces a borate's OH, and 6 (47%) off on average for the rest. Against the NBS tables (Wagman et al., J. Phys. Chem. Ref. Data 11, Suppl. 2, 1982), ωB97M-V in SMD hydrates a lone HF 14 kJ/mol (43%) too weakly, and a water 4 kJ/mol (16%) too strongly, which by itself makes the side with HF too high.", "smiles": "F + [OH][Y]([OH])(<-[OH2])[O][Y](<-[OH2])([F])[F] >> [OH2]->[Y]([F])([F])[F] + [OH][Y]([OH])([OH])<-[OH2]", "free_energy_at_25_C_kJ_per_mol": {"ωB97M-V": -35.1, "PBE0-D3(BJ)": -28.3, "r²SCAN-D4": -32.6, "LC-ωPBE-D3(BJ)": -34.5, "CCSD(T)": -33.4, "ωB97M-V in C-PCM": -21.1}, "energy_without_thermal_terms_by_ωB97M-V_kJ_per_mol": -12.7}, "starts_in_the_search": 10576, "series": ["MF₂(H₂O)–OM(OH)₂(H₂O), in which what changes is the element M", "YF₂(H₂O)–OY(OH)₂(H₂O) with each etchant"], "structures_ang": {"the separate cluster": ["O -1.307 -0.184 2.841", "Y 0.202 -0.568 1.391", "O 1.516 -2.129 1.977", "O 1.244 1.373 0.673", "O -0.793 -1.107 -0.535", "Y -0.757 0.159 -2.373", "O 0.264 1.927 -1.601", "F -2.675 0.580 -3.107", "F 0.430 -0.724 -3.862", "H -1.448 -0.585 3.709", "H 1.535 -2.689 2.763", "H -1.217 -1.977 -0.599", "H 2.211 1.433 0.646", "H 0.887 1.665 -0.259", "H -0.092 2.825 -1.662"], "the reactants' complex": ["O 2.182 -1.297 0.360", "Y 1.056 0.093 -0.952", "O 0.351 1.399 0.981", "O 2.734 1.835 -0.944", "O -0.796 -1.207 -0.663", "Y -1.537 -1.546 1.412", "O 0.470 -2.754 1.525", "F -2.941 -2.996 1.976", "F -0.684 -0.237 2.865", "F -1.944 2.278 0.086", "O -3.078 0.155 0.857", "O -0.461 1.730 -1.926", "O 1.669 -0.479 -2.901", "H 2.951 -1.787 0.035", "H 0.128 0.862 1.775", "H 3.523 1.726 -1.498", "H 3.052 2.200 -0.102", "H -0.512 1.833 0.737", "H 0.795 -3.014 2.400", "H -3.765 0.383 1.502", "H -2.666 1.031 0.549", "H -1.475 -1.093 -1.344", "H -1.144 1.992 -1.238", "H -0.952 1.457 -2.715", "H 1.812 -0.358 -3.845", "H 1.232 -2.206 1.069"], "saddle 1": ["O 2.298 -1.304 0.093", "Y 1.066 0.015 -1.194", "O 0.840 1.214 0.942", "O 2.566 1.894 -1.497", "O -0.788 -1.163 -0.666", "Y -1.569 -1.264 1.446", "O 0.600 -2.076 1.826", "F -2.591 -3.066 1.726", "F -1.475 -0.289 3.319", "F -1.718 1.614 0.746", "O -3.536 -0.126 0.684", "O -0.675 1.677 -1.630", "O 1.453 -0.610 -3.170", "H 2.781 -2.044 -0.300", "H 1.040 0.668 1.718", "H 3.312 1.806 -2.112", "H 2.924 2.336 -0.710", "H -0.124 1.456 1.020", "H 0.986 -2.020 2.712", "H -4.286 -0.037 1.292", "H -3.073 0.759 0.656", "H -1.479 -1.164 -1.344", "H -0.383 2.575 -1.848", "H -1.187 1.752 -0.774", "H 1.681 -0.799 -4.084", "H 1.338 -1.802 1.150"], "intermediate 1": ["O 1.395 -1.932 -0.358", "Y 1.133 0.065 -1.294", "O 1.574 0.757 1.000", "O -3.123 -0.820 2.828", "O -1.085 -0.410 -1.282", "Y -2.110 -0.138 0.731", "O -0.831 -2.150 0.953", "F -4.067 -0.673 0.089", "F -0.678 0.615 2.223", "F -2.220 1.939 0.094", "O 3.273 1.200 -1.348", "O 0.069 2.254 -1.191", "O 1.505 -0.275 -3.373", "H 1.500 -2.693 -0.947", "H 2.214 0.197 1.465", "H -4.056 -1.055 2.952", "H -2.770 -0.624 3.710", "H 0.733 0.717 1.543", "H -0.639 -2.450 1.854", "H 3.927 1.053 -2.049", "H 3.778 1.410 -0.546", "H -1.571 0.066 -1.972", "H 0.566 2.997 -0.818", "H -0.799 2.225 -0.703", "H 2.213 -0.155 -4.018", "H 0.068 -2.121 0.458"], "saddle 2": ["O -2.959 -0.382 0.870", "Y -0.918 0.930 0.461", "O -1.174 -0.267 -1.608", "O -1.426 2.241 2.094", "O 0.172 -0.663 1.552", "Y 2.198 -2.182 -0.503", "O 2.640 -1.071 1.535", "F 0.468 -2.254 -1.767", "F 1.624 -3.841 0.680", "F 3.821 -2.978 -1.555", "O -2.460 2.334 -0.832", "O 2.548 0.028 -1.289", "O 0.948 1.771 -0.368", "H -2.942 -1.319 0.616", "H -2.057 -0.549 -1.888", "H 2.589 0.149 -2.250", "H -2.075 2.949 2.195", "H -0.577 -1.060 -1.709", "H 1.641 -0.812 1.686", "H -3.314 -0.368 1.773", "H -0.286 -1.311 2.104", "H -2.551 3.264 -0.571", "H 3.142 -0.243 1.480", "H 1.916 0.769 -0.926", "H -2.380 2.342 -1.800", "H 1.411 2.523 0.024"], "the products' complex": ["O -4.171 -0.943 -0.694", "Y -2.087 -0.610 -0.379", "O -1.841 0.787 1.542", "O -1.255 -2.151 0.971", "O -0.874 -1.417 -2.039", "Y 1.882 0.426 0.447", "O 1.275 -1.806 0.929", "F 3.909 -0.156 0.232", "F 0.632 0.663 2.208", "F 0.869 2.127 -0.449", "O 1.477 -0.465 -1.716", "O -1.464 1.493 -1.339", "O 3.079 2.149 1.684", "H -4.638 -1.505 -1.325", "H -2.080 1.720 1.432", "H 0.255 -1.981 0.973", "H -1.582 -2.235 1.877", "H -0.891 0.780 1.864", "H 1.639 -2.485 0.341", "H 1.640 0.138 -2.456", "H 0.539 -0.869 -1.878", "H -0.832 -2.376 -2.160", "H -1.436 1.512 -2.308", "H -0.558 1.789 -1.032", "H 3.922 2.470 1.325", "H 2.590 2.944 1.952"], "saddle 3": ["O -1.020 1.841 1.666", "Y 0.471 1.893 -0.064", "O 1.082 1.379 -2.301", "O 0.820 3.967 -0.320", "O -1.010 0.061 -0.771", "Y 0.078 -2.222 -0.949", "O -1.260 -2.503 1.018", "F -1.590 -2.693 -2.171", "F 1.257 -1.186 -2.432", "F 0.908 -4.161 -0.943", "O -2.348 -0.152 1.389", "O 1.723 -1.540 0.649", "O 2.184 0.988 0.886", "H -0.728 2.010 2.573", "H 1.199 0.393 -2.433", "H 1.961 -0.555 0.769", "H 0.411 4.714 -0.772", "H 1.869 1.808 -2.671", "H -0.821 -2.832 1.817", "H -3.302 0.004 1.426", "H -1.499 0.255 -1.587", "H -1.703 -0.040 -0.020", "H -1.733 -1.653 1.280", "H 1.667 -1.918 1.539", "H -1.724 0.877 1.636", "H 3.105 1.264 0.787"], "intermediate 2": ["O -0.923 1.318 2.606", "Y -1.307 0.995 0.481", "O -2.402 -0.833 -0.573", "O -2.836 2.368 0.055", "O 0.134 -1.021 0.851", "Y 1.273 -1.794 -1.253", "O 0.341 0.026 -2.593", "F -0.709 -2.623 -1.431", "F 2.228 -2.457 -3.013", "F 2.269 -3.170 0.008", "O 1.337 0.043 2.930", "O 2.449 0.138 -0.479", "O 0.426 1.788 -0.633", "H 0.497 0.603 2.965", "H -1.822 -1.555 -0.946", "H 3.206 0.427 -1.012", "H -3.589 2.927 -0.155", "H -3.093 -0.658 -1.229", "H -0.558 -0.093 -2.932", "H 1.324 -0.504 3.730", "H -0.412 -1.749 1.191", "H 0.716 -0.744 1.626", "H 0.310 0.824 -1.985", "H 1.784 0.901 -0.487", "H -1.182 2.110 3.096", "H 0.539 2.731 -0.816"], "saddle 4": ["O 0.530 -3.517 0.673", "Y 0.426 -1.421 0.406", "O 2.613 -1.466 -0.707", "O -1.309 -0.757 1.596", "O 1.036 0.921 0.221", "Y -1.247 2.712 -0.644", "O -2.599 1.160 0.548", "F -0.247 2.913 1.256", "F 0.266 3.764 -1.693", "F -2.809 4.087 -0.864", "O 1.825 -1.140 2.401", "O -1.252 1.077 -2.306", "O -0.627 -1.230 -1.531", "H 0.740 -4.434 0.874", "H 2.833 -0.729 -1.299", "H -2.043 1.018 -2.863", "H -1.337 -0.737 2.561", "H 2.818 -2.270 -1.211", "H -3.350 0.771 0.075", "H -2.099 0.370 1.000", "H 1.876 1.204 -0.170", "H 0.764 1.630 0.853", "H 2.470 -1.836 2.603", "H -1.008 0.095 -2.021", "H 2.312 -0.304 2.485", "H -0.581 -1.880 -2.244"]}, "run_times": ["search by a learned potential (OrbMol-v2) plus a model of solvation (26 atoms): 670 s on 32 vCPUs (AMD EPYC).", "convergence of saddles, with the descents to their ends, by B3LYP-D4 in C-PCM water, in PySCF, 7 runs (26 atoms): 755 to 2,527 s each on 16 vCPUs (AMD EPYC, Intel Xeon).", "relaxation of the lowest candidates by B3LYP-D4 in C-PCM water, in PySCF, 7 runs (26 atoms): 164 to 682 s each on 16 vCPUs (AMD EPYC, Intel Xeon).", "search by a learned potential (OrbMol-v2) plus a model of solvation, 7 runs (11 to 26 atoms): 51 to 1,599 s each on 16 vCPUs (AMD EPYC, Intel Xeon).", "vibrations by B3LYP-D4 in C-PCM water, in PySCF, 9 runs (26 atoms): 620 to 829 s each on 32 vCPUs (AMD EPYC).", "def2-TZVPD single points in PySCF, in four functionals in SMD water, and in ωB97M-V also in C-PCM and a vacuum, 13 runs (26 atoms): 600 to 1,057 s each on 8 vCPUs (AMD EPYC, Intel Xeon).", "relaxation of the lowest candidates by B3LYP-D4 in C-PCM water, in PySCF (15 atoms): 813 s on 8 vCPUs (AMD EPYC).", "vibrations by B3LYP-D4 in C-PCM water, in PySCF (15 atoms): 398 s on 16 vCPUs (AMD EPYC).", "relaxation of the lowest candidates by B3LYP-D4 in C-PCM water, in PySCF, 8 runs (2 to 11 atoms): 12 to 149 s each on 4 vCPUs (AMD EPYC, Intel Xeon).", "vibrations by B3LYP-D4 in C-PCM water, in PySCF, 5 runs (2 to 11 atoms): 7 to 194 s each on 4 vCPUs (AMD EPYC, Intel Xeon).", "def2-TZVPD single points in PySCF, in four functionals in SMD water, and in ωB97M-V also in C-PCM and a vacuum, 6 runs (2 to 15 atoms): 11 to 780 s each on 4 vCPUs (AMD EPYC, Intel Xeon).", "search by a learned potential (OrbMol-v2) plus a model of solvation, 3 runs (2 to 10 atoms): 11 to 288 s each on 4 vCPUs (AMD EPYC)."]}